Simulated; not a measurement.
{"step": "CH2CH(CH2)O* → CH2CHCH2* + O*", "face": "Pt(111)", "about": "Part of a network of reactions for the thermal atomic layer deposition of Pt on itself. The slab was cut from the crystal at rev-vdW-DF2's lattice (a = 3.954 Å), and is 6.8 Å thick, with its lowest 50% of atoms held. In rev-vdW-DF2's tests of this slab with Cl, CO and an adatom, a finer k-mesh than the energies' moved an energy of adsorption by up to 0.02 eV (1.5%), a wider cell (where the site was the same) by 0.03 eV (1.7%), and more held layers by 0.04 eV (2.7%), where the percentages are of those energies' mean size.", "method": "Plane-wave PAW DFT in our DFT code. rev-vdW-DF2 made the structures and vibrations, from starts that learned potentials proposed, and r²SCAN+rVV10, optB88-vdW and RPBE are single points on those structures. optB88-vdW is close kin to rev-vdW-DF2, so their agreement shows little, and RPBE has no dispersion, so it binds large fragments too weakly. A star marks what is adsorbed. Each fragment is alone in its cell on a clean face, where a film that grows is crowded and rough. Energies are electronic, with no zero-point energy unless they say so. The slab is Pt76, with its lowest 38 atoms held, in a cell of 1.29 nm² by 22.5 Å, with a dipole correction. Its k-mesh is 2×2 shifted for structures and 3×3 shifted for energies, which are extrapolated from a Gaussian smearing of 0.2 eV. Each energy had a search for lower electronic states. rev-vdW-DF2's also tested for a magnet, and the other methods have spin only where it found one. Wavenumbers are with the slab held still, so by the reduced mass the stretch of a bond to one of its atoms is too low, by up to about half where that atom is much the lighter. Reactants and products are each at their lowest found, and apart, from runs that aren't among those timed here. Atoms count as bonded within 1.22 times the sum of their covalent radii plus 0.1 Å, and hollows of different stacking aren't told apart.", "search": "The learned potential PET-MAD began 18 scans and 40 guesses with the bonds half made, and refined the lowest, which it also tried at 24 other places. Another learned potential climbed from 32 copies of the lowest tops. DFT tried 2 of the lowest paths, and a lower one may exist. Moves between sites and conformers are taken to be faster than the step. One calculator jumped between all these structures, which is the likely cause of any warning on its trajectory's energy.", "known_errors": ["Against 15 barriers of small molecules on Ru, Rh, Ir and NiAl, derived from measurements (three are those of functionals that match molecular beams, one of them RPBE), the mean absolute error was 0.41 eV (46% of the mean size) in rev-vdW-DF2, 0.50 (55%) in r²SCAN+rVV10, 0.35 (39%) in optB88-vdW and 0.16 (18%) in RPBE. On average rev-vdW-DF2 put the 7 from the gas 0.56 eV (77%) too low, the 5 splittings on the surface 0.29 eV (31%) too low and the 3 recombinations 0.28 eV (22%) too high. In rev-vdW-DF2, 29 differences between them of over 0.2 eV (0.87 on average) were 58% off, and 86% had the right sign. So rev-vdW-DF2 missed our pass mark (0.2 eV and 25%, with differences under 50% off and 85% right in sign). RPBE met it. Trends between faces are barely tested. No measured case had a halogen, a precursor or a large ligand, or was on Mo or a silicide.", "A random 162 steps were searched again on PET-MAD alone, about three times as hard and from another seed. In rev-vdW-DF2 its top was over 0.1 eV lower (about 14% of a typical barrier) in 24, and that much higher in 11. Only 10 of the lower ones were converged saddles that lead to the products, and those were at most 0.5 eV lower.", "As a test of the program alone, VASP made r²SCAN+rVV10 single points on the same structures for 1099 steps of smaller fragments without spin. Its barriers differed from our DFT code's by a mean 0.004 eV (0.6% of their mean size), and by at most 0.03."], "outcome": "The top is a saddle that was converged on DFT's forces, with a negative curvature along its mode. DFT relaxations from its two sides gave the structures before and after it. Those could stop at 0.05 eV/Å, so either may be a shelf and no true minimum.", "top_above_the_reactants_eV": {"rev-vdW-DF2": 1.12, "r²SCAN+rVV10": 1.08, "optB88-vdW": 1.13, "RPBE": 1.31, "range": "0.23 eV, 20% of their mean size (0.05 eV without RPBE)"}, "reaction_energy_eV": {"rev-vdW-DF2": -0.29, "r²SCAN+rVV10": -0.41, "optB88-vdW": -0.25, "RPBE": -0.14, "range": "0.27 eV, 99% of their mean size (0.16 eV without RPBE)", "signs": "agree"}, "rates": {"about": "By transition-state theory, at kT/h over the highest in free energy of the top and the two sides, with no tunnelling, diffusion or count of equivalent paths. Where two fragments meet, a constant is per site, and is to be multiplied by both coverages. The adsorbate's atoms vibrate harmonically on a rigid slab, with imaginary modes and those under 50 cm⁻¹ raised to that, which understates the entropy of what is loosely bound.", "°C": [200, 300, 400], "forward": {"rev-vdW-DF2_zero_point_change_to_the_top_eV": -0.06, "rev-vdW-DF2_prefactor_over_the_top_at_300_°C_per_s": "1.1e+13", "log10_rate_constant_per_s": {"rev-vdW-DF2": [1.7, 3.7, 5.2], "r²SCAN+rVV10": [2.1, 4.1, 5.5], "optB88-vdW": [1.5, 3.6, 5.1], "RPBE": [-0.3, 2.1, 3.8], "range": [2.4, 2.0, 1.7], "range_without_RPBE": [0.6, 0.5, 0.4]}}, "backward": {"rev-vdW-DF2_zero_point_change_to_the_top_eV": -0.02, "rev-vdW-DF2_prefactor_over_the_top_at_300_°C_per_s": "9.9e+12", "log10_rate_constant_per_s": {"rev-vdW-DF2": [-1.9, 0.8, 2.6], "r²SCAN+rVV10": [-2.8, 0.0, 1.9], "optB88-vdW": [-1.6, 1.0, 2.8], "RPBE": [-2.2, 0.5, 2.3], "range": [1.2, 1.0, 0.9], "range_without_RPBE": [1.2, 1.0, 0.9]}}}, "in_rev-vdW-DF2": {"apart": {"CH2CH(CH2)O*": "C to 1 Pt (×2); O to 1 Pt", "CH2CHCH2*": "C to 1 Pt (×3)", "O*": "O to 3 Pt"}, "along_the_path": {"before": {"eV_against_the_top_on_the_structures_mesh": -1.11, "parting_C4–O9_Å": 1.42, "bonded": "C to 1 Pt (×2); O to 1 Pt"}, "top": {"eV_against_the_top_on_the_structures_mesh": 0.0, "parting_C4–O9_Å": 1.93, "bonded": "C to 1 Pt (×2); O to 3 Pt"}, "after": {"eV_against_the_top_on_the_structures_mesh": -0.99, "parting_C4–O9_Å": 2.88, "bonded": "C to 1 Pt (×3); O to 3 Pt"}}, "at_the_top": {"bonds_to_the_slab_Å": {"C1–Pt(s)": [2.1], "C6–Pt(s)": [2.12], "O9–Pt(s)": [2.02, 2.19, 2.22]}, "own_bonds_Å": {"C1–H2": 1.09, "C1–H3": 1.1, "C1–C4": 1.46, "C4–H5": 1.09, "C4–C6": 1.47, "C6–H7": 1.1, "C6–H8": 1.1}, "bader_charge_e": -0.46, "bader_charges_e": {"C1": -0.05, "H2": 0.05, "H3": 0.06, "C4": 0.12, "H5": 0.08, "C6": -0.07, "H7": 0.06, "H8": 0.04, "O9": -0.74}, "work_function_eV": {"clean": 5.95, "with_it": 5.15}, "d_band_centre_of_the_bonded_atoms_when_clean_eV": -2.18, "largest_move_of_a_slab_atom_Å": 0.34, "wavenumbers_cm-1": "428i 128 141 189 276 367 402 435 478 567 671 762 887 923 964 1031 1043 1098 1168 1331 1386 1417 2923 2956 3026 3040 3056", "structure_Å": "C1 0.00 0.00 2.30; H2 -0.22 0.97 2.75; H3 1.05 -0.30 2.43; C4 -0.97 -1.06 2.54; H5 -1.74 -0.92 3.31; C6 -0.59 -2.45 2.21; H7 0.43 -2.65 2.60; H8 -1.30 -3.20 2.57; O9 -2.20 -0.43 1.20; Pt(s) -0.31 0.10 0.22; Pt(s) -0.23 -2.78 0.15; Pt(s) -2.89 -1.87 -0.03; Pt(s) -3.18 1.19 0.03"}}, "run_times": ["a search for a fragment's poses with the learned potential PET-MAD (85 atoms): 453 s on 16 vCPUs (Intel Xeon).", "a search for a step's saddles with the learned potential PET-MAD (85 atoms): 746 s on 16 vCPUs (Intel Xeon).", "rev-vdW-DF2 search for a saddle and its ends in our DFT code, with the learned potential PET-MAD choosing the steps (85 atoms): 1,063 s on 16 vCPUs (Intel Xeon).", "rev-vdW-DF2 relaxation of a slab in our DFT code (76 atoms): 85 s on 16 vCPUs (Intel Xeon).", "rev-vdW-DF2 single point on a slab in our DFT code, with a search for lower electronic states, 3 runs (76 to 85 atoms): 46 to 657 s each on 16 vCPUs (AMD EPYC, Intel Xeon).", "r²SCAN+rVV10 single point on a slab in our DFT code, with a search for lower electronic states, 2 runs (76 to 85 atoms): 208 to 515 s each on 16 vCPUs (AMD EPYC, Intel Xeon).", "optB88-vdW single point on a slab in our DFT code, with a search for lower electronic states, 2 runs (76 to 85 atoms): 71 to 162 s each on 16 vCPUs (AMD EPYC, Intel Xeon).", "RPBE single point on a slab in our DFT code, with a search for lower electronic states, 2 runs (76 to 85 atoms): 78 to 199 s each on 16 vCPUs (AMD EPYC, Intel Xeon).", "searches for saddles and their ends with a learned potential, and not DFT (85 atoms): 16 s on one shared H100.", "rev-vdW-DF2 force constants of an adsorbate by finite differences in our DFT code, 2 runs (85 atoms): 528 to 1,200 s each on 16 vCPUs (AMD EPYC, Intel Xeon)."]}